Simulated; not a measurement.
{"formula": "MnAu6", "space_group": "P4/mmm", "property": "orbital make-up of the electronic states", "method": {"name": "r²SCAN, with Löwdin's projections of the states", "program": "our DFT code", "known_error": "In our tests on 61 crystals, our DFT code and VASP agreed within 0.05 eV on a centre and 1 point on a share nine times in ten, but another choice of orbitals often changes a share by 10 to 60% of itself, and typically moves a centre by 0.1 eV, or by 0.3 for an early metal's d and 0.7 for a metal's p."}, "notes": ["Our DFT code projects the states on free atoms' orbitals, made orthogonal by Löwdin's method, and our own script averages over energy, so counts and shares are approximate.", "A shell's centre is the mean energy of the middle 80% of its filled states, over all its element's atoms, and its marks are the means around their 10% and 90% points. Its count includes its share of the bonds, so a formally empty shell has one too.", "Energies are from the Fermi level, and states are counted down to −12 eV. A shell may have gaps between its marks, so its centre is a mean and needn't be a level. Weight in a distant band can pull a mark far out, and the centre too.", "Densities of states are of both spins, and are converged to about 5%, except beside narrow peaks and in dips. Those at the Fermi level are averaged over about 0.1 eV, so beside a steep edge they take in its tail.", "These states are calculated without spin–orbit coupling, which would split Au 5d.", "The remaining notes are on the crystal's structure and ground state.", "r²SCAN can give a metal moments that are too large, or that the real one lacks, and can choose the wrong order."], "caution": "Some of these results are doubtful; see the notes after them.", "values": {"filled_shells": {"Mn 3d": {"electrons_per_atom": 5.4, "centre_eV": -3.62, "lower_mark_eV": -5.8, "upper_mark_eV": -2.1}, "Au 5d": {"electrons_per_atom": 9.7, "centre_eV": -4.35, "lower_mark_eV": -6.3, "upper_mark_eV": -2.3}}, "states_at_the_fermi_level_per_eV_per_atom": 0.31, "mean_states_per_eV_per_atom_in_ranges_from_the_fermi_level": {"−1.5 to 0 eV": 0.28, "−0.3 to 0 eV": 0.33, "0 to 0.3 eV": 0.29, "0 to 1.5 eV": 0.37}, "shares_at_the_fermi_level_percent": {"Au 5d": 21, "Mn 3d": 13, "the rest": 66}, "states_at_the_fermi_level_per_eV_per_atom_of_its_element": {"Mn 3d": 0.28, "Au 5d": 0.077}}, "structure": {"cell": {"a": 3.993, "c": 8.153}, "sites": [["Mn", "1a", 0, 0, 0], ["Au", "1b", 0, 0, 0.5], ["Au", "1c", 0.5, 0.5, 0], ["Au", "4i", 0, 0.5, 0.2553]], "relaxed_in": "r²SCAN", "starting_structure": "a calculated one from the Alexandria database"}, "ground_state": {"method": "r²SCAN", "program": "our DFT code", "energy_above_hull_meV_per_atom": 70, "magnetic_order": "antiferromagnetic"}, "notes_on_the_results": {"notes": ["Within 1.5 eV of the Fermi level the density of states, per eV and atom and averaged over about 0.1 eV, is highest (0.51) at the upper end of that range. Within 1.5 eV of the Fermi level it is lowest (0.22) at −0.55 eV.", "The rest of the states lies in shells that aren't named, such as most elements' outer s, or in no orbital, as between the atoms. At the Fermi level it is so large that the named shells are a poor description. Most metals' empty p shells aren't projected on, so their neighbours' counts and shares take in part of that weight.", "The remaining notes are on the crystal's structure and ground state.", "In its magnetic order, a distortion strains the crystal by up to 0.3%, which is averaged out in the structure that is given."]}, "run_times": {"this_property": ["Our DFT code, r²SCAN single point with density of states (14 atoms, 225 k-points, 1,377-point k-mesh for the density of states, spin-polarised): 54 s on 16 vCPUs (AMD EPYC)."]}}